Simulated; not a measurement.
{"formula": "Cs2PdSe8", "space_group": "I4_1/acd", "property": "relaxed structure and ground state", "method": {"name": "r²SCAN+D3", "program": "dft", "in_general": "The crystal is relaxed with density functional theory in a plane-wave PAW code, using r²SCAN+D3, with spin. That is r²SCAN, a meta-GGA functional, with the D3(BJ) correction for dispersion forces. DFT starts from a learned potential's guess (PET-MAD or PET-OMat) where that lies near the starting structure, and from the starting structure too where the guess goes far. A few collinear magnetic orders are tried wherever a moment survives, and the relaxation keeps the starting symmetry unless such an order lowers it. All this is at 0 K, for perfectly ordered crystals, without zero-point energy, spin–orbit coupling or a Hubbard U. D3 adds an attraction between pairs of atoms, whose strength goes by their elements and their numbers of neighbours. It is used with Becke–Johnson damping and without its three-body term. D4 has one, but its pair terms differ too, since they depend on charges and have other fitted numbers. In the binding between layers, chains or molecules, that difference outweighed the triples in about half of 38 crystals that we compared. For some elements the pairs' strength can change abruptly with the number of neighbours, which put steps of up to 75 meV per atom in the energies of their measured crystals as we scaled the cells. Such steps turned up with Cr, Mn, Fe, Co, Ni, Ge, Mo, Tc, Ru, Pd, In, Sn, W, Re, Tl and Pb, though seldom with some of them."}, "notes": ["The dispersion term of r²SCAN+D3 can change abruptly with an atom's number of neighbours. As we scaled measured crystals' cells, this put steps of up to 2 meV per atom in the energies of some with Pd. We didn't check this crystal or its elements' references for such a step. One could make its cell and energy wrong."], "structure": {"origin_choice": 2, "cell": {"a": 15.048, "c": 12.881}, "sites": [["Cs", "16f", 0.1172, 0.3672, 0.125], ["Pd", "8a", 0, 0.25, 0.375], ["Se", "32g", 0.029, 0.0904, 0.8853], ["Se", "32g", 0.0952, 0.0033, 0.3425]], "relaxed_in": "r²SCAN+D3", "starting_structure": "a calculated one from the Materials Project", "before_relaxation": {"space_group": "I4_1/acd", "origin_choice": 2, "cell": {"a": 15.221, "c": 13.165}, "sites": [["Cs", "16f", 0.1156, 0.3656, 0.125], ["Pd", "8a", 0, 0.25, 0.375], ["Se", "32g", 0.0289, 0.0917, 0.8841], ["Se", "32g", 0.0928, 0.0047, 0.3404]]}}, "values": {"volume_Å3_per_atom": 33.15, "density_g_per_cm3": 4.57, "formation_energy_eV_per_atom": -0.574, "band_gap_eV": 1.4, "least_direct_gap_eV": 1.4, "magnetic_order": "none"}, "notes_on_the_results": {"notes": ["Relaxed Cs₂PdSe₈: space group I4_1/acd, 44 atoms in the primitive cell, 33.15 Å³ per atom, 4.57 g/cm³", "Neighbours: Cs has 10 Se at 3.61 to 4.14 Å and 2 Pd at 4.07 Å [4 more Se at 4.67 to 4.77 Å]. Pd has 4 Se at 2.44 Å [PdSe₄ square]. Se1 has 1 Se at 2.35 Å, 1 Pd at 2.44 Å (Se–Se–Pd 113°) and 3 Cs (1 at 3.61, 1 at 3.66 and 1 at 3.84 Å). Se2 has 2 Se at 2.35 and 2.38 Å (105° apart) and 2 Cs at 3.82 and 4.14 Å.", "Formation energy: −0.574 eV per atom, from bcc Cs (space group Im-3m), fcc Pd (space group Fm-3m, ferromagnetic in r²SCAN+D3, unlike the real metal; the moments lower it by about 10 meV per atom) and trigonal Se (space group P3_121).", "Magnetism: no moments survive from a start with parallel spins.", "Band gap (r²SCAN+D3): 1.40 eV, direct, at a point near k = (1, 0, 0.07). Here k is in the reciprocal axes of the conventional cell."]}, "run_times": {"this_calculation": ["The learned potential PET-MAD, first guess at the structure, which DFT may not use (44 atoms): 11 s on 4 vCPUs (Intel Xeon).", "r²SCAN+D3 single point, 2 runs (44 atoms): 28 s (3×3×3 k-mesh) and 29 s (2×2×2 k-mesh, spin-polarised) on 16 vCPUs (AMD EPYC).", "r²SCAN+D3 relaxation (44 atoms, 2×2×2 k-mesh, 6 steps): 22 s on 16 vCPUs (AMD EPYC).", "r²SCAN+D3 single point with band energies, 3 runs (44 atoms, 2×2×2 k-mesh): from 21 s (bands at 11 k-points) to 59 s (bands at 29 k-points) on 16 vCPUs, summing to 2.0 min.", "s-dftd3, D3 dispersion energies at several volumes (44 atoms): 1 s on 4 vCPUs (Intel Xeon).", "Together these used 54 vCPU-minutes."]}}